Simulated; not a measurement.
{"formula": "RbNaFeCl4", "space_group": "P2_1", "property": "relaxed structure and formation energy", "method": {"name": "r²SCAN+U+rVV10 (U = 2.5 eV on Fe)", "program": "dft", "known_error": "On oxides and halides with a U in our tests, it missed measured formation enthalpies by 0.03 eV per atom and volumes by 2% on average. Its competing phases and elements may have used any of our builds. Put on one zero, their energies agreed within 0.13 meV per atom in nine of ten, but about one magnetic run in fifty ended in another state."}, "notes": ["A learned potential took the relaxation's first steps, and DFT finished it. No distortion of lower symmetry was looked for, except any that an order of spins or orbitals brings, so the crystal may be unstable against one.", "The hull is built from a list of measured and predicted phases of these elements, in the same method. Most of those were relaxed by a learned potential and then loosely by DFT, which in a few left the potential's cell as it was.", "The energies of the metals with a U, and of O₂, F₂ and Cl₂, each have a shift that is fitted to measured formation enthalpies.", "A label such as Cl1 counts that element's sites, in the structure's order.", "The formation energy is relative to bcc Rb, bcc Na, Fe's fitted energy and Cl₂'s fitted energy.", "Our list of phases has no other structure of this formula, so none was compared.", "In our tests on five chlorides and bromides, the gap in r²SCAN with a U was up to 1.5 eV too narrow.", "r²SCAN+U+rVV10 can choose the wrong magnetic order, or give one to a crystal that really has none.", "With a U, an order of the d orbitals can distort a crystal far more than it really does."], "caution": "Some of these results are doubtful; see the notes after them.", "values": {"formation_energy_eV_per_atom": -1.735, "energy_above_hull_meV_per_atom": 63, "band_gap_eV": 3.06, "gap_is_direct": true, "least_direct_gap_eV": 3.06, "density_g_per_cm3": 2.7, "volume_Å3_per_atom": 26.85, "magnetic_order": "antiferromagnetic", "kind_of_order_is_decided_in_this_method": true, "net_moment_μB_per_formula_unit": 0.0, "dimensions_of_bonding": 3, "is_polar": true, "nearest_neighbours_Å": {"Fe–Cl": 2.3, "Na–Cl": 2.8, "Rb–Cl": 3.22}, "neighbours": {"Rb": "8 Cl at 3.22 to 3.73 Å [1 more Cl at 4.26 Å]", "Na": "7 Cl at 2.80 to 3.03 Å", "Fe": "4 Cl at 2.30 to 2.37 Å [FeCl₄, with angles of 95 to 133°]", "Cl1": "1 Fe at 2.31 Å, 2 Na at 2.80 and 2.95 Å and 1 Rb at 3.22 Å", "Cl2": "1 Fe at 2.32 Å, 1 Na at 3.03 Å and 3 Rb (1 at 3.25, 1 at 3.43 and 1 at 3.73 Å)", "Cl3 and Cl4": "1 Fe at 2.30 to 2.37 Å, 2 Na at 2.82 to 2.98 Å and 2 Rb at 3.36 to 3.44 Å"}, "shortest_distances_of_other_pairs_Å": {"Na–Fe": 3.48, "Rb–Fe": 3.92}, "lowest_mixture_of_other_formulas": [{"formula": "RbFeCl3", "space_group": "C2/c", "share_of_atoms": 0.714, "formation_energy_eV_per_atom": -1.681, "structure_is_from": "the Materials Project"}, {"formula": "NaCl", "space_group": "Fm-3m", "share_of_atoms": 0.286, "formation_energy_eV_per_atom": -2.091, "structure_is_from": "the Materials Project"}], "energy_above_that_mixture_meV_per_atom": 63}, "structure": {"cell": {"a": 6.73, "b": 6.867, "c": 8.561, "beta": 108.16}, "sites": [["Rb", "2a", 0.2434, 0, 0.4349], ["Na", "2a", 0.2795, 0.0128, 0.9457], ["Fe", "2a", 0.2685, 0.4932, 0.1688], ["Cl", "2a", 0.0326, 0.372, 0.9306], ["Cl", "2a", 0.0929, 0.477, 0.3628], ["Cl", "2a", 0.4758, 0.7443, 0.7776], ["Cl", "2a", 0.4961, 0.2462, 0.7816]], "relaxed_in": "r²SCAN+U+rVV10 (U = 2.5 eV on Fe)", "before_relaxation": {"source": "a calculated one from the Alexandria database", "space_group": "P2_1/m", "cell": {"a": 6.898, "b": 7.156, "c": 8.793, "beta": 107.26}, "sites": [["Rb", "2e", 0.2457, 0.25, 0.4398], ["Na", "2e", 0.2862, 0.25, 0.9501], ["Fe", "2e", 0.7367, 0.25, 0.8282], ["Cl", "2e", 0.9254, 0.25, 0.6527], ["Cl", "2e", 0.9566, 0.25, 0.0776], ["Cl", "4f", 0.4912, 0.5048, 0.2169]]}}, "notes_on_the_results": {"notes": ["The crystal's relaxation moved far from the starting structure.", "The crystal's relaxation began in space group P2_1/m with 14 atoms in the primitive cell, and didn't keep that symmetry.", "Through its 7 Cl, Na shares edges with 2 Na and 3 Fe, and corners with 2 Na and 1 Fe. Through its 4 Cl, Fe shares edges with 3 Na, and a corner with 1 Na. That count leaves out Rb.", "Occupations of the d shells' natural orbitals, out of 1 for each spin, with U = 2.5 eV on Fe: Fe, majority 1.00 × 4, 0.99 and minority 0.99, 0.13, 0.09, 0.06, 0.05.", "The electrons with a U may settle in several states, and this is the lowest that a search found in this cell. The orbitals with a U have less symmetry than the starting structure, and the atoms were free to follow.", "The band gap is direct, at Γ. The valence bands are as high at the zone-boundary point k = (0.5, 0, 0), to within 0.01 eV. Here k is in the reciprocal axes of the conventional cell."]}, "run_times": {"relaxation_and_ground_state": ["The learned potential PET-OMat, first guess at the structure, which DFT may not use (14 atoms): 8 s on 4 vCPUs (AMD EPYC).", "r²SCAN+U+rVV10 single point, 12 runs (14 atoms): from 28 s (3×3×3 k-mesh, light settings) to 3.3 min (3×3×3 k-mesh, spin-polarised, light settings) on 4 vCPUs (Intel Xeon), summing to 21 min.", "r²SCAN+U+rVV10 single point, 11 runs (spin-polarised): from 28 s (14 atoms, 3×3×3 k-mesh, light settings) to 1.9 min (14 atoms, 96 k-points) on 16 vCPUs (Intel Xeon), summing to 9.8 min.", "r²SCAN+U+rVV10 search for the lowest filling of the orbitals, 3 runs (14 atoms, spin-polarised, light settings): from 3.8 min (6 k-points) to 10 min (12 k-points) on 4 vCPUs (Intel Xeon), summing to 22 min.", "r²SCAN+U+rVV10 relaxation, 2 runs (14 atoms, 24 k-points, spin-polarised): 21 s (2 steps) and 1.7 min (10 steps) on 16 vCPUs (Intel Xeon).", "r²SCAN+U+rVV10 single point with band energies, 2 runs (14 atoms, 96 k-points, spin-polarised): 53 s (bands at 130 k-points) and 82 s (bands at 61 k-points) on 16 vCPUs (Intel Xeon).", "Together these used 6.6 vCPU-hours."]}}